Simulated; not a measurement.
{"formula": "PdCr(NH3)4O4", "space_group": "I4_1/amd", "property": "Bader charges", "method": {"name": "r²SCAN+rVV10, with Bader's analysis of the density", "program": "our DFT code", "known_error": "In our tests on over 100 crystals, our DFT code's and VASP's mean charges of an element differed by 0.01 e in the median, and by about 0.3 e at most, in perchlorates, where our DFT code's match a calculation with all the electrons."}, "notes": ["A Bader charge is not an oxidation state: in a salt it's usually smaller, and in an alloy it also counts how the atoms share the space.", "Our own script averages the atoms' charges, and gives any maximum of the density on a bond between two like atoms of a non-metal or metalloid to those atoms.", "The remaining notes are on the crystal's structure and ground state.", "In a chromate or an alkali metal's vanadate, the gap in r²SCAN+rVV10 can be too wide, as four were by 15 to 23% in our tests."], "structure": {"origin_choice": 2, "cell": {"a": 7.256, "c": 15.15}, "sites": [["Pd", "4a", 0, 0.75, 0.125], ["Cr", "4b", 0, 0.25, 0.375], ["O", "16h", 0, 0.0646, 0.3127], ["N", "16h", 0, 0.031, 0.1265], ["H", "16h", 0, 0.0674, 0.1922], ["H", "32i", 0.1142, 0.0889, 0.0977]], "relaxed_in": "r²SCAN+rVV10", "starting_structure": "a measured one from the Crystallography Open Database"}, "values": {"mean_charges_e": {"Pd": 0.75, "Cr": 2.18, "O": -0.97, "N": -1.15, "H": 0.46}, "mean_basin_volumes_Å3": {"Pd": 21.2, "Cr": 7.5, "O": 18.6, "N": 14.9, "H": 2.9}}, "ground_state": {"method": "r²SCAN+rVV10", "program": "our DFT code", "energy_above_hull_meV_per_atom": 60, "magnetic_order": "none"}, "run_times": {"this_property": ["Our DFT code, r²SCAN+rVV10 single point with Bader charges (44 atoms, 5×5×5 k-mesh): 18 s on 16 vCPUs (AMD EPYC)."]}}